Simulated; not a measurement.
{"formula": "KTlTiF6", "space_group": "P312", "property": "band gap", "method": {"name": "HSE06, without phonons or spin–orbit coupling, but for the values that name the coupling", "program": "dft", "known_error": "We have no test on such crystals, and in our tests on other compounds of early transition metals HSE06 was usually wider than the measured gap, mostly an edge of absorption, by 0.4 to 1.0 eV."}, "notes": ["The change that spin–orbit coupling makes to the gap is from HSE06 made self-consistent with it.", "In our tests on five halides of Tl or Pb, HSE06's gap with the coupling was 0.4 to 1.0 eV narrower than the measured one."], "structure": {"cell": {"a": 6.212, "c": 5.147}, "sites": [["K", "1a", 0, 0, 0], ["Tl", "1d", "1/3", "2/3", 0.5], ["Ti", "1e", "2/3", "1/3", 0], ["F", "6l", 0.4173, 0.0842, 0.7936]], "relaxed_in": "r²SCAN", "starting_structure": "a calculated one from the Alexandria database"}, "values": {"band_gap_eV": 5.28, "gap_type": "indirect", "valence_top_at": "A", "conduction_bottom_at": "L", "least_direct_gap_eV": 5.36, "least_direct_gap_at": "A", "band_gap_with_spin_orbit_eV": 5.26, "least_direct_gap_with_spin_orbit_eV": 5.35}, "ground_state": {"method": "r²SCAN", "program": "dft", "energy_above_hull_meV_per_atom": 50, "band_gap_eV": 4.22, "band_gap_with_spin_orbit_eV": 4.2, "magnetic_order": "none"}, "run_times": {"this_property": ["HSE06 single point with band energies (9 atoms, 36 k-points, bands at 4 k-points): 16 s on 16 vCPUs (Intel Xeon).", "HSE06 single point (9 atoms, 24 k-points): 17 s on 16 vCPUs (Intel Xeon).", "HSE06+SOC single point (9 atoms, 24 k-points): 47 s on 16 vCPUs (Intel Xeon).", "Together these used 21 vCPU-minutes."]}}